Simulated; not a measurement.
{"formula": "V3Mo8", "space_group": "C2/m", "property": "optical response and colour of a metal", "method": {"name": "r²SCAN", "program": "dft", "known_error": "In our tests on 21 metals, its reflectance near 633 nm missed the measured one by 4 percentage points in the median, but by 19 to 28 in copper, TiN and AuAl₂, and in an earlier test by 38 in VN."}, "notes": ["The spectrum is that of independent particles, without local fields or spin–orbit coupling. The free electrons' damping isn't calculated, but taken as 0.1 eV. The transitions between bands are smeared by 0.1 eV, and their lifetimes, which would smooth peaks and dips, are left out.", "A reflectance is a flat surface's at normal incidence, and the colour is that of its mirror reflection in daylight. They and ε are means over polarisations. The film is free-standing and has that mean ε, and the sunlight is AM1.5G. The sphere is far smaller than the wavelength, and a value for a range is a mean over photon energy. The dip is the lowest clear local minimum from 390 to 750 nm, and its place is only rough.", "The lowest plasmon is taken as the first energy at which ε₁ rises through zero with an ε₂ under 2, or under 5 if that zero is sharp. The strongest peak of energy loss can lie far higher. Over 8 eV ε₁ often grazes zero, so the plasmon can be many eV wide, and another zero could have counted. Its energy hasn't been tested against measurement."], "structure": {"cell": {"a": 9.805, "b": 3.105, "c": 11.178, "beta": 105.15}, "sites": [["V", "2a", 0, 0, 0], ["V", "4i", 0.0902, 0, 0.6352], ["Mo", "4i", 0.1816, 0, 0.2734], ["Mo", "4i", 0.2731, 0, 0.909], ["Mo", "4i", 0.3646, 0, 0.5445], ["Mo", "4i", 0.4544, 0, 0.1821]], "relaxed_in": "r²SCAN", "starting_structure": "a calculated one from the Alexandria database"}, "values": {"unscreened_plasma_energy_of_free_electrons_eV": 7.01, "least_unscreened_plasma_energy_over_polarisations_eV": 6.66, "polarisation_of_plasmon_and_onset": "none, as they are those of the mean ε", "lowest_plasmon_eV": 11.22, "interband_onset_eV": null, "reflectance_percent": {"450 nm": 58, "550 nm": 59, "633 nm": 59, "650 nm": 60}, "permittivity_at_633_nm": {"ε1": -0.27, "ε2": 28}, "dip_in_reflectance": {"wavelength_nm": 400, "reflectance_percent": 54}, "interband_ε2": {"0.5 eV": 38, "0.75 eV": 34, "1 eV": 41, "1.25 eV": 38, "1.5 eV": 34, "2 eV": 27, "3 eV": 22, "5 eV": 17}, "plasmonic_quality_−ε1/ε2_at_633_nm": 0.01, "colour_CIELAB": {"L*": 81, "a*": -2, "b*": 1, "C*": 2}, "sunlight_absorbed_by_an_opaque_piece_percent": 34, "daylight_through_a_10_nm_film_percent": 14, "width_of_hyperbolic_range_eV": 0.0, "absorption_of_a_small_sphere_in_water_um2_per_um3": {"400 to 700 nm": 9.9, "700 to 1350 nm": 3.7}, "mean_interband_ε2_from_800_to_2500_nm": 37}, "ground_state": {"method": "r²SCAN", "program": "dft", "energy_above_hull_meV_per_atom": 3, "magnetic_order": "none"}, "notes_on_the_results": {"notes": ["The free electrons' plasma energy is 7.01 eV (7.3 along b, 7.1 at 5° from c and 6.7 nearly perpendicular to the bc plane). The mean ε₁ first rises through zero at 1.97 eV, but with an ε₂ of 28 that is too damped to count as a plasmon. The lowest zero that is sharp, or has little loss, is the plasmon at 11.22 eV.", "Up to 8 eV, the mean ε₂ of the transitions between bands has local peaks of 41 at 1.1 eV and 27 at 4.1 eV. It is already over 1 at 0.3 eV, the lowest energy that is looked at, so no onset is given. A clear window, in which it stays under 1 just above the plasmon, is looked for only where the plasmon lies under 5 eV.", "The absorption of a small sphere of it in water has no strong, clear peak between 0.5 and 5 eV, but rises to 24 μm² per μm³ by 5 eV. The sphere's plasmon needs ε₁ near −3.5 and a small ε₂.", "From 2.86 eV to 2.94 eV, ε₁ is negative for one polarisation and positive for another, and that is the widest of several such stretches. But to count as hyperbolic it has to be larger in size than ε₂ in both, and no such range is 0.05 eV wide. Within that stretch it comes nearest at 2.92 eV, where ε is −0.50 + 22i along b and 0.59 + 23i at 21° from c."]}, "run_times": {"this_property": ["r²SCAN single point with independent-particle optics (11 atoms, 432 k-points, 106 empty bands): 26 min on 16 vCPUs (AMD EPYC)."]}}